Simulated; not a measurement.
{"formula": "Y2Fe3Co", "space_group": "R-3m", "property": "relaxed structure and formation energy", "method": {"name": "r²SCAN", "program": "dft", "known_error": "On magnetic metals in our tests, it missed measured formation enthalpies by 0.08 eV per atom and volumes by 2% on average. Its competing phases and elements may have used any of our builds. Put on one zero, their energies agreed within 0.13 meV per atom in nine of ten, but about one magnetic run in fifty ended in another state."}, "notes": ["A learned potential took the relaxation's first steps, and DFT finished it. No distortion of lower symmetry was looked for, except any that an order of spins or orbitals brings, so the crystal may be unstable against one.", "The hull is built from a list of measured and predicted phases of these elements, in the same method. Most of those were relaxed by a learned potential and then loosely by DFT, which in a few left the potential's cell as it was.", "In our tests the cohesive energies of 22 transition metals missed by 0.4 eV per atom on average, and a compound carries its elements' errors in proportion.", "The states at the Fermi level are averaged over about 0.1 eV.", "The formation energy is relative to hcp Y (ferromagnetic in r²SCAN, unlike the real metal; the moments lower that metal by about 40 meV per Y atom), ferromagnetic bcc Fe and ferromagnetic fcc Co (lower in r²SCAN than its usual form).", "Our list of phases has no other structure of this formula, so none was compared.", "r²SCAN puts the magnetic metals Cr, Fe and Co too low in energy beside many of their compounds, so one that has been made can seem unstable, most of all where that element is among its competing phases. In our tests, the formation energies of CoSb, Co₂P, Zr₂Co, HfCo₂, FeGe, FeSi and Cr₃Si lay about 0.1 to 0.2 eV per atom above measured ones, but those of Pt's alloys with Cr or Fe (CrPt₃, FePt, FePt₃ and Fe₃Pt) lay about as far below.", "r²SCAN can give a metal moments that are too large, or that the real one lacks, and can choose the wrong order."], "values": {"formation_energy_eV_per_atom": -0.046, "energy_above_hull_meV_per_atom": 41, "cohesive_energy_eV_per_atom": 4.54, "band_gap_eV": 0.0, "states_at_fermi_level_per_eV_per_atom": 0.29, "unenhanced_sommerfeld_coefficient_mJ_per_K2_per_mol_of_atoms": 0.68, "density_g_per_cm3": 6.81, "volume_Å3_per_atom": 16.43, "magnetic_order": "ferrimagnetic", "kind_of_order_is_decided_in_this_method": true, "net_moment_μB_per_formula_unit": 6.86, "dimensions_of_bonding": 3, "is_polar": false, "nearest_neighbours_Å": {"Fe–Co": 2.58, "Y–Fe": 3.02}, "neighbours": {"Y": "9 Fe (3 at 3.02 and 6 at 3.05 Å), 3 Co at 3.05 Å and 4 Y (1 at 3.17 and 3 at 3.18 Å)", "Fe": "2 Co at 2.58 Å, 4 Fe at 2.60 Å and 6 Y (2 at 3.02 and 4 at 3.05 Å) [icosahedron]", "Co": "6 Fe at 2.58 Å and 6 Y at 3.05 Å [icosahedron]"}, "lowest_mixture_of_other_formulas": [{"formula": "Fe5Co2", "space_group": "R-3m", "share_of_atoms": 0.389, "formation_energy_eV_per_atom": -0.146, "structure_is_from": "Alexandria"}, {"formula": "Y", "share_of_atoms": 0.333}, {"formula": "Fe4Co", "space_group": "I4/mmm", "share_of_atoms": 0.278, "formation_energy_eV_per_atom": -0.109, "structure_is_from": "Alexandria"}], "energy_above_that_mixture_meV_per_atom": 41}, "structure": {"cell": {"a": 5.202, "c": 12.623}, "sites": [["Y", "6c", 0, 0, 0.3745], ["Fe", "9d", 0.5, 0, 0.5], ["Co", "3a", 0, 0, 0]], "relaxed_in": "r²SCAN", "before_relaxation": {"source": "a calculated one from the Alexandria database", "space_group": "R-3m", "cell": {"a": 5.161, "c": 12.616}, "sites": [["Y", "6c", 0, 0, 0.3747], ["Fe", "9d", 0.5, 0, 0.5], ["Co", "3a", 0, 0, 0]]}}, "notes_on_the_results": {"notes": ["The relaxed crystal is itself among the listed phases, one from Alexandria.", "Its electrons could fill whole bands, but these overlap the next by at least 1.27 eV."]}, "run_times": {"relaxation_and_ground_state": ["The learned potential PET-OMat, first guess at the structure, which DFT may not use (6 atoms): 6 s on 4 vCPUs (AMD EPYC).", "r²SCAN single point, 2 runs (6 atoms, spin-polarised): 9 s (98 k-points) and 24 s (448 k-points, light settings) on 4 vCPUs (AMD EPYC).", "r²SCAN single point (12 atoms, 256 k-points, spin-polarised, light settings): 39 s on 16 vCPUs (AMD EPYC).", "r²SCAN relaxation, 4 runs (spin-polarised): from 10 s (6 atoms, 432 k-points, 6 steps) to 44 s (12 atoms, 196 k-points, 9 steps) on 16 vCPUs (AMD EPYC), summing to 1.8 min.", "r²SCAN single point, 8 runs: from 6 s (6 atoms, 448 k-points, light settings) to 39 s (12 atoms, 256 k-points, spin-polarised, light settings) on 4 vCPUs (AMD EPYC), summing to 2.5 min.", "r²SCAN single point, 6 runs (12 atoms, spin-polarised): from 14 s (224 k-points, light settings) to 34 s (500 k-points) on 16 vCPUs (AMD EPYC), summing to 2.5 min.", "r²SCAN single point with band energies (6 atoms, 1,024 k-points, bands at 247 k-points, spin-polarised): 16 s on 16 vCPUs (AMD EPYC).", "Together these used 96 vCPU-minutes."]}}